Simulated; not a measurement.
{"formula": "Nb4InC2As", "space_group": "P-6m2", "property": "orbital make-up of the electronic states", "method": {"name": "r²SCAN, with Löwdin's projections of the states", "program": "our DFT code", "known_error": "In our tests on 61 crystals, our DFT code and VASP agreed within 0.05 eV on a centre and 1 point on a share nine times in ten, but another choice of orbitals often changes a share by 10 to 60% of itself, and typically moves a centre by 0.1 eV, or by 0.3 for an early metal's d and 0.7 for a metal's p."}, "notes": ["Our DFT code projects the states on free atoms' orbitals, made orthogonal by Löwdin's method, and our own script averages over energy, so counts and shares are approximate.", "A shell's centre is the mean energy of the middle 80% of its filled states, over all its element's atoms, and its marks are the means around their 10% and 90% points. Its count includes its share of the bonds, so a formally empty shell has one too.", "Energies are from the Fermi level, and states are counted down to −17 eV. A shell may have gaps between its marks, so its centre is a mean and needn't be a level. Weight in a distant band can pull a mark far out, and the centre too.", "Densities of states are of both spins, and are converged to about 5%, except beside narrow peaks and in dips. Those at the Fermi level are averaged over about 0.1 eV, so beside a steep edge they take in its tail.", "The rest of the states lies in shells that aren't named, such as most elements' outer s, or in no orbital, as between the atoms. Most metals' empty p shells aren't projected on, so their neighbours' counts and shares take in part of that weight.", "These states are calculated without spin–orbit coupling, which would split In 5p."], "values": {"filled_shells": {"Nb 4d": {"electrons_per_atom": 4.1, "centre_eV": -3.39, "lower_mark_eV": null, "upper_mark_eV": -0.7}, "In 5s": {"electrons_per_atom": 1.1, "centre_eV": -5.91, "lower_mark_eV": -8.5, "upper_mark_eV": -3.0}, "In 5p": {"electrons_per_atom": 2.1, "centre_eV": -3.11, "lower_mark_eV": -7.2, "upper_mark_eV": -1.2}, "C 2p": {"electrons_per_atom": 3.2, "centre_eV": -4.69, "lower_mark_eV": -6.1, "upper_mark_eV": -3.3}, "As 4s": {"electrons_per_atom": 1.5, "centre_eV": -11.99, "lower_mark_eV": -13.3, "upper_mark_eV": -8.7}, "As 4p": {"electrons_per_atom": 3.5, "centre_eV": -4.09, "lower_mark_eV": -6.5, "upper_mark_eV": -1.5}}, "states_at_the_fermi_level_per_eV_per_atom": 0.42, "mean_states_per_eV_per_atom_in_ranges_from_the_fermi_level": {"−1.5 to 0 eV": 0.35, "−0.3 to 0 eV": 0.44, "0 to 0.3 eV": 0.37, "0 to 1.5 eV": 0.5}, "shares_at_the_fermi_level_percent": {"Nb 4d": 81, "In 5p": 6, "C 2p": 5, "As 4p": 3, "As 4s": 1, "In 5s": 1, "the rest": 3}, "states_at_the_fermi_level_per_eV_per_atom_of_its_element": {"Nb 4d": 0.68, "In 5s": 0.029, "In 5p": 0.2, "C 2p": 0.085, "As 4s": 0.03, "As 4p": 0.12}}, "structure": {"cell": {"a": 3.262, "c": 13.143}, "sites": [["Nb", "2g", 0, 0, 0.3583], ["Nb", "2h", "1/3", "2/3", 0.1818], ["In", "1a", 0, 0, 0], ["C", "2i", "2/3", "1/3", 0.2669], ["As", "1d", "1/3", "2/3", 0.5]], "relaxed_in": "r²SCAN", "starting_structure": "a calculated one, made by putting other elements into a structure from the Materials Project or the Crystallography Open Database and relaxing it with the learned potential PET-OMat"}, "ground_state": {"method": "r²SCAN", "program": "our DFT code", "energy_above_hull_meV_per_atom": 13, "magnetic_order": "none"}, "notes_on_the_results": {"notes": ["Part of Nb 4d lies far down, among the s bands, which pull its lower mark down to −8.3 eV, so that isn't given as a value.", "Within 1.5 eV of the Fermi level the density of states, per eV and atom and averaged over about 0.1 eV, is highest (0.69) at the upper end of that range. Within 1.5 eV of the Fermi level it is lowest (0.19) at −0.85 eV."]}, "run_times": {"this_property": ["Our DFT code, r²SCAN single point with density of states (8 atoms, 507 k-points, 2,645-point k-mesh for the density of states): 48 s on 4 vCPUs (AMD EPYC)."]}}